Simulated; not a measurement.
{"property": "hyperfine couplings of a paramagnetic defect, as ESR and ENDOR would see them", "host": "monoclinic HfO₂", "formula": "HfO2", "defect": "Si on a site of Hf", "symbol": "Si_Hf", "charge": -1, "spin_S": "1/2", "method": "Every coupling is calculated by DFT, and not measured, in the plane-wave PAW program VASP 6.6.1 (a patched build), with the tensors as in Szász, Hornos, Marsman and Gali (Phys. Rev. B 88, 075202). Each is under its method's name: the screened hybrid HSE06; DD-PBE0, an unscreened hybrid with a share of 1/ε∞ = 0.22 of exact exchange (with ε∞ from r²SCAN in our DFT code); the meta-GGA r²SCAN; or the GGA PBEsol. With less exact exchange a trapped carrier tends to spread further. The cell has 144 sites, on r²SCAN's lattice from our DFT code, with the Γ point alone, a cutoff of 400 eV and the PAW files Hf_sv, O and Si_GW. The starting structure and the spin came from an earlier search over sites, shapes and spins, in r²SCAN and HSE06 in our DFT code. HSE06 relaxed it at that spin, aiming at forces under 0.05 eV/Å. Each method was then made self-consistent at that one structure and spin, from HSE06's orbitals. The contact term includes VASP's perturbative term for the core's polarisation at O, which VASP finds with a GGA's potential in every method. It leaves out the frozen core's polarisation at Hf and Si. No quadrupole coupling is given for Hf, as the field gradient there depends too much on the PAW file or on spin–orbit coupling. The calculation is scalar-relativistic, with no spin–orbit coupling, and so has no g shift and no orbital term. It has no vibrations either. Nuclear spins, moments and abundances are from EasySpin's table, after Stone (IAEA INDC(NDS)-0658 and 0650).", "lab_check": "For nuclei other than transition-metal guests' own, the method passed its check against 73 measured couplings of 45 centres: HSE06's median error in a coupling's size was 7%, with 65 within 30%. DD-PBE0's was 7%, r²SCAN's 10% and PBEsol's 19%. HSE06's median error in 16 measured quadrupole couplings' sizes was 8%, and 58 of 71 centres had the point group of their source's model. Signs weren't checked, and many of the measured values were read from abstracts or from others' tables. Another 8 measured centres have no finished calculation.", "known_error": "In tests in HSE06 on a few centres, the largest coupling of the atom with the most spin changed by up to 7% in a cell twice as large (5 centres, in SiC, AlN, Si₃N₄ and HfO₂), by up to 3% with a higher cutoff and finer grids (9 centres), and by under 1% when relaxed further (10). In the first two of those tests, weaker couplings changed by up to 11% and 6%. All of those were at the Γ point. For five more centres in smaller cells of InGaZnO₄, In₂O₃ and ZnO, three of them at a mean-value point, the higher cutoff and finer grids changed none by over 4%. In narrower gaps the spin reaches further, and the errors are larger: for Se⁺ in Si, in PBEsol, 512 sites on a mesh changed the nearest Si's coupling by about 20%, and a weaker one by over a factor of two. Each PAW file was tested on a few small radicals or free ions, against all-electron X2C in PySCF in the same functional, with the coupling's operator by our own code. Each isotope below has VASP's error in a for the worst test with s-like spin, and for the worst with pure p or d spin, whose a comes from polarisation alone, where there was such a test. Those errors are percentages of the all-electron HSE06 value, and a positive one lies on the side away from zero. With p or d spin, much of r²SCAN's and PBEsol's difference from HSE06 in a is this error in the core's treatment, so b and the atoms' spins compare the functionals more fairly. The field gradients weren't tested in that way. Quadrupole couplings of B, Zn, Ga, Ge and In may be somewhat off. Searching 61 defects again, with three times the random moves, found a lower state at 7 of their 183 stable charges (4%).", "definitions": "Couplings are for H = S·A·I, with the state's whole spin S, and include the sign of the isotope's magnetic moment. The isotropic part a is the contact term. The axial part b is half of the dipolar principal value of largest size, so an axial tensor has a + 2b along its axis and a − b across it. At g = 2, 28.0 MHz splits a line by 1 mT. Vzz is the electric field gradient's principal value of largest size, and η is |Vxx − Vyy|/|Vzz|. In the methods other than HSE06, b and Vzz are from the principal values whose axes lie nearest to HSE06's. An atom's spin is the net spin, in electrons, of all the space that is nearer to it than to any other atom, so a vacancy's is shared among its neighbours. The parts by angular momentum are those within its PAW sphere, which misses much of a diffuse orbital and can take in some of a neighbour's. Places are in Å from the defect's middle. They and the axes are in the Cartesian frame of the primitive cell below. A small v is a vacancy.", "structure_in_HSE06": {"in_words": "One Si lies 0.61 Å from a 7-fold site of Hf, with 3 O at 1.67 to 1.70 Å.", "atoms_as_element_x_y_z_spin": ["Si 0.00 0.00 0.00 0.61", "O 0.63 -1.28 -0.87 0.05", "O 1.22 1.14 0.08 0.05", "O 0.24 -0.53 1.60 0.05", "O -2.25 -1.07 0.94 0.04", "O -1.75 1.82 1.08 0.04", "O -1.28 1.74 -1.72 0.05", "O -1.80 -1.00 -1.96 0.03", "Hf 1.98 0.62 2.05 0.00"]}, "spin_on_all_atoms_by_element": {"HSE06": {"Hf": 0.04, "O": 0.35, "Si": 0.61}, "DD-PBE0": {"Hf": 0.04, "O": 0.35, "Si": 0.61}, "r²SCAN": {"Hf": 0.05, "O": 0.34, "Si": 0.61}, "PBEsol": {"Hf": 0.07, "O": 0.37, "Si": 0.56}}, "isotopes": {"²⁹Si": {"I": "1/2", "γ/2π_MHz/T": -8.465, "natural_abundance_percent": 4.6832, "tests_on_radicals": {"with s-like spin": {"all_electron_a_in_HSE06_MHz": -416, "VASP's_error_percent": {"HSE06": 1, "r²SCAN": -5, "PBEsol": 2}}, "with pure p spin": {"all_electron_a_in_HSE06_MHz": -145, "VASP's_error_percent": {"HSE06": 3, "r²SCAN": -15, "PBEsol": 8}}, "VASP's_error_in_b_in_HSE06_percent": -1}}, "¹⁷O": {"I": "5/2", "γ/2π_MHz/T": -5.774, "Q_barn": -0.0256, "natural_abundance_percent": 0.038, "tests_on_radicals": {"with s-like spin": {"all_electron_a_in_HSE06_MHz": -275, "VASP's_error_percent": {"HSE06": 3, "r²SCAN": 15, "PBEsol": 6}}, "with pure p spin": {"all_electron_a_in_HSE06_MHz": -58.8, "VASP's_error_percent": {"HSE06": 5, "r²SCAN": 69, "PBEsol": 19}}, "VASP's_error_in_b_in_HSE06_percent": 2}}, "¹⁷⁷Hf": {"I": "7/2", "γ/2π_MHz/T": 1.728, "Q_barn": 3.37, "natural_abundance_percent": 18.6, "tests_on_radicals": {"with pure d spin": "none", "with s-like spin": {"all_electron_a_in_HSE06_MHz": 511, "VASP's_error_percent": {"HSE06": 10, "r²SCAN": 10, "PBEsol": 12}}, "VASP's_error_in_b_in_HSE06_percent": -7}}}, "about_the_shells": "No symmetry was imposed on the runs. The approximate point group has those of the crystal's operations that keep the nearby atoms within 0.07 Å (0.2 Å in a flexible network, if its bonds match), and the main spins and their couplings within 15%, in HSE06 or on a mesh if one was run. Spins and tensors are averaged over it, since the supercell and its k-point often have less symmetry than the defect. Where they split like nuclei by more than that, the group found is too low. A shell is the nuclei of one element that lie about as far from the defect's middle and whose principal values match within about 5% of the largest, by symmetry or by chance. Its values are their mean, and its place, neighbours and axis are those of one of them. Only the defect's own atoms, those with the most spin and the most strongly coupled are given, and none that lies nearly as close to the defect's image in the next cell. The values are for one frozen structure, whose spin can be gathered on fewer atoms than ESR finds. A real centre that hops or tunnels between like distortions shows their average, and one on another of the host's sites may differ.", "approximate_point_group": "C1", "shells": [{"nucleus": "²⁹Si", "count": 1, "role": "the defect's own and the one with the most spin in HSE06", "place_Å": "0.00 0.00 0.00", "neighbours": "3 O at 1.67 to 1.70 Å", "spin_on_each_atom": {"HSE06": 0.612, "DD-PBE0": 0.608, "r²SCAN": 0.612, "PBEsol": 0.565}, "spin_in_its_sphere_in_HSE06": {"s": 0.187, "p": 0.175, "d": 0.006}, "isotropic_a_MHz": {"HSE06": -1750, "DD-PBE0": -1742, "r²SCAN": -1740, "PBEsol": -1623}, "axial_b_MHz": {"HSE06": -60.3, "DD-PBE0": -59.9, "r²SCAN": -59.6, "PBEsol": -53.7}, "principal_values_in_HSE06_MHz": [-1870, -1690, -1689], "axis_of_b_in_HSE06": "0.91 -0.29 0.29"}, {"nucleus": "¹⁷O", "count": 1, "place_Å": "0.63 -1.28 -0.87", "from_the_nearest_atom_with_the_most_spin_Å": 1.67, "neighbours": "1 Si at 1.67 Å and 2 Hf at 2.11 to 2.19 Å", "spin_on_each_atom": {"HSE06": 0.053, "DD-PBE0": 0.053, "r²SCAN": 0.051, "PBEsol": 0.053}, "spin_in_its_sphere_in_HSE06": {"s": 0.007, "p": 0.036}, "isotropic_a_MHz": {"HSE06": -63.6, "DD-PBE0": -63.4, "r²SCAN": -64.8, "PBEsol": -61.6}, "core's_part_of_a_in_HSE06_MHz": 5.42, "axial_b_MHz": {"HSE06": -8.64, "DD-PBE0": -8.65, "r²SCAN": -8.46, "PBEsol": -8.05}, "principal_values_in_HSE06_MHz": [-80.9, -55.6, -54.2], "axis_of_b_in_HSE06": "0.70 -0.69 -0.20", "quadrupole_coupling_eQVzz/h_MHz": {"HSE06": -3.36, "DD-PBE0": -3.33, "r²SCAN": -3.19, "PBEsol": -3.15}, "η_in_HSE06": 0.57}, {"nucleus": "¹⁷O", "count": 1, "place_Å": "1.22 1.14 0.08", "from_the_nearest_atom_with_the_most_spin_Å": 1.67, "neighbours": "1 Si at 1.67 Å and 2 Hf at 2.10 to 2.18 Å", "spin_on_each_atom": {"HSE06": 0.054, "DD-PBE0": 0.054, "r²SCAN": 0.052, "PBEsol": 0.055}, "spin_in_its_sphere_in_HSE06": {"s": 0.006, "p": 0.04}, "isotropic_a_MHz": {"HSE06": -49.4, "DD-PBE0": -49.1, "r²SCAN": -50.7, "PBEsol": -47.1}, "core's_part_of_a_in_HSE06_MHz": 6.5, "axial_b_MHz": {"HSE06": -9.12, "DD-PBE0": -9.14, "r²SCAN": -8.99, "PBEsol": -8.7}, "principal_values_in_HSE06_MHz": [-67.6, -40.7, -39.8], "axis_of_b_in_HSE06": "0.94 0.15 0.31", "quadrupole_coupling_eQVzz/h_MHz": {"HSE06": -2.98, "DD-PBE0": -2.95, "r²SCAN": -2.81, "PBEsol": -2.71}, "η_in_HSE06": 0.61}, {"nucleus": "¹⁷O", "count": 1, "place_Å": "-1.28 1.74 -1.72", "from_the_nearest_atom_with_the_most_spin_Å": 2.76, "neighbours": "3 Hf at 2.07 to 2.13 Å", "spin_on_each_atom": {"HSE06": 0.052, "DD-PBE0": 0.052, "r²SCAN": 0.05, "PBEsol": 0.052}, "spin_in_its_sphere_in_HSE06": {"s": 0.005, "p": 0.021}, "isotropic_a_MHz": {"HSE06": -45.5, "DD-PBE0": -45.3, "r²SCAN": -48.8, "PBEsol": -42.5}, "core's_part_of_a_in_HSE06_MHz": 2.98, "axial_b_MHz": {"HSE06": -4.71, "DD-PBE0": -4.75, "r²SCAN": -4.72, "PBEsol": -4.52}, "principal_values_in_HSE06_MHz": [-54.9, -40.9, -40.7], "axis_of_b_in_HSE06": "0.36 -0.66 0.66", "quadrupole_coupling_eQVzz/h_MHz": {"HSE06": 0.92, "DD-PBE0": 0.9, "r²SCAN": 0.89, "PBEsol": 0.71}, "η_in_HSE06": 0.48}, {"nucleus": "¹⁷O", "count": 1, "place_Å": "0.24 -0.53 1.60", "from_the_nearest_atom_with_the_most_spin_Å": 1.7, "neighbours": "1 Si at 1.70 Å and 2 Hf at 2.13 Å", "spin_on_each_atom": {"HSE06": 0.046, "DD-PBE0": 0.046, "r²SCAN": 0.044, "PBEsol": 0.046}, "spin_in_its_sphere_in_HSE06": {"s": 0.004, "p": 0.034}, "isotropic_a_MHz": {"HSE06": -31.2, "DD-PBE0": -31.0, "r²SCAN": -32.5, "PBEsol": -28.6}, "core's_part_of_a_in_HSE06_MHz": 5.66, "axial_b_MHz": {"HSE06": -7.84, "DD-PBE0": -7.85, "r²SCAN": -7.66, "PBEsol": -7.37}, "principal_values_in_HSE06_MHz": [-46.9, -23.6, -23.0], "axis_of_b_in_HSE06": "0.60 -0.32 0.73", "quadrupole_coupling_eQVzz/h_MHz": {"HSE06": 2.64, "DD-PBE0": 2.59, "r²SCAN": 2.4, "PBEsol": 2.32}, "η_in_HSE06": 0.77}, {"nucleus": "¹⁷O", "count": 1, "place_Å": "-1.74 1.82 1.08", "from_the_nearest_atom_with_the_most_spin_Å": 2.74, "neighbours": "3 Hf at 2.05 to 2.15 Å", "spin_on_each_atom": {"HSE06": 0.036, "DD-PBE0": 0.036, "r²SCAN": 0.035, "PBEsol": 0.036}, "spin_in_its_sphere_in_HSE06": {"s": 0.003, "p": 0.012}, "isotropic_a_MHz": {"HSE06": -30.0, "DD-PBE0": -29.9, "r²SCAN": -32.2, "PBEsol": -28.0}, "core's_part_of_a_in_HSE06_MHz": 1.66, "axial_b_MHz": {"HSE06": -2.96, "DD-PBE0": -2.98, "r²SCAN": -2.95, "PBEsol": -2.73}, "principal_values_in_HSE06_MHz": [-35.9, -27.1, -26.9], "axis_of_b_in_HSE06": "-0.47 0.73 0.50", "quadrupole_coupling_eQVzz/h_MHz": {"HSE06": -0.83, "DD-PBE0": -0.85, "r²SCAN": -0.94, "PBEsol": -0.95}, "η_in_HSE06": 0.45}, {"nucleus": "¹⁷O", "count": 1, "place_Å": "-2.25 -1.07 0.94", "from_the_nearest_atom_with_the_most_spin_Å": 2.66, "neighbours": "3 Hf at 2.07 to 2.15 Å", "spin_on_each_atom": {"HSE06": 0.04, "DD-PBE0": 0.04, "r²SCAN": 0.038, "PBEsol": 0.04}, "spin_in_its_sphere_in_HSE06": {"s": 0.003, "p": 0.017}, "isotropic_a_MHz": {"HSE06": -26.8, "DD-PBE0": -26.7, "r²SCAN": -29.2, "PBEsol": -24.0}, "core's_part_of_a_in_HSE06_MHz": 2.58, "axial_b_MHz": {"HSE06": -3.98, "DD-PBE0": -3.98, "r²SCAN": -3.86, "PBEsol": -3.54}, "principal_values_in_HSE06_MHz": [-34.8, -22.9, -22.8], "axis_of_b_in_HSE06": "0.62 0.50 -0.61", "quadrupole_coupling_eQVzz/h_MHz": {"HSE06": 0.97, "DD-PBE0": 0.94, "r²SCAN": 0.88, "PBEsol": 0.79}, "η_in_HSE06": 0.23}, {"nucleus": "¹⁷⁷Hf", "count": 1, "place_Å": "2.37 -2.45 -0.61", "from_the_nearest_atom_with_the_most_spin_Å": 3.46, "neighbours": "7 O at 2.03 to 2.24 Å", "spin_on_each_atom": {"HSE06": 0.009, "DD-PBE0": 0.009, "r²SCAN": 0.01, "PBEsol": 0.011}, "spin_in_its_sphere_in_HSE06": {"p": 0.001, "d": 0.009}, "isotropic_a_MHz": {"HSE06": 15.3, "DD-PBE0": 15.5, "r²SCAN": 14.8, "PBEsol": 16.4}, "axial_b_MHz": {"HSE06": 0.95, "DD-PBE0": 0.96, "r²SCAN": 0.84, "PBEsol": 0.98}, "principal_values_in_HSE06_MHz": [17.2, 14.5, 14.2], "axis_of_b_in_HSE06": "0.82 -0.54 0.18"}], "agreement_between_methods": {"about": "Each is against HSE06. The overlap is 1 − Σ|s − s′|/Σ(|s| + |s′|) over all atoms, and is 1 where their spins are the same. The counts and the mean are over the shells above that have a principal value of 5 MHz or more in HSE06, and the mean is of the changes' sizes, in the principal value whose axis lies nearest to that of HSE06's largest. DD-PBE0 has nearly HSE06's share of exact exchange in this host, so their agreement is little test.", "DD-PBE0": {"overlap_of_the_atoms'_spins": 1.0, "shells_with_the_same_sign_of_a": "8 of 8", "same_strongest_shell": true, "mean_change_in_the_largest_principal_value_percent": 0}, "r²SCAN": {"overlap_of_the_atoms'_spins": 0.99, "shells_with_the_same_sign_of_a": "8 of 8", "same_strongest_shell": true, "mean_change_in_the_largest_principal_value_percent": 3}, "PBEsol": {"overlap_of_the_atoms'_spins": 0.95, "shells_with_the_same_sign_of_a": "8 of 8", "same_strongest_shell": true, "mean_change_in_the_largest_principal_value_percent": 7}}, "host_crystal": {"space_group": "P2_1/c", "primitive_cell_Å": ["5.1136 0.0000 -0.0068", "0.0000 5.1816 0.0000", "-0.8647 0.0000 5.2237"], "supercell_matrix": [[-1, 2, -1], [1, 2, 1], [2, -1, -1]], "nearest_image_Å": 12.4}, "run_times": ["a rough start in PBEsol or PBEsol+U, an HSE06 relaxation, and the couplings in HSE06 and then in the three other methods, in VASP (144 atoms): 3,973 s on 16 vCPUs (Intel Xeon)."]}